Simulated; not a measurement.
{"material": "amorphous Fe₇₂Zr₁₃P₉Co₆", "nominal_atomic_percent": {"Co": 6.0, "Fe": 72.0, "P": 9.0, "Zr": 13.0}, "how_its_cells_were_made": "The learned potential PET-OMat-S 1.0 cooled 4 melts of about 100 atoms (starting temperature 1900 to 2000 K) at 21 to 22 K/ps, with its pressure corrected to DFT's, to 45% of their starting temperature, and then to 300 K in a few ps. VASP, in r²SCAN at one k-point, with collinear spin from a ferromagnetic start, then relaxed each glass's atoms and volume at 0 K. So fast a quench leaves more disorder than a real glass has, and the composition may really crystallise or unmix.", "cell": "Number 2 of 4. One cell's values scatter about the glass's.", "atoms_in_the_cell": {"Co": 6, "Fe": 73, "P": 10, "Zr": 13}, "structure": {"method": "A learned potential's quench, relaxed in r²SCAN by VASP.", "cubic_cell_side_angstrom": 11.054, "positions_angstrom": {"Co": [[8.25, 4.91, 9.46], [1.67, 10.7, 4.51], [7.59, 3.13, 4.67], [1.04, 3.31, 6.29], [6.35, 10.55, 1.95], [2.61, 1.9, 4.95]], "Fe": [[8.86, 7.38, 1.82], [3.27, 8.86, 4.45], [8.79, 9.01, 6.14], [5.87, 4.31, 5.7], [7.85, 7.53, 4.36], [6.34, 9.25, 7.1], [4.3, 9.23, 8.85], [2.62, 8.59, 10.95], [8.41, 0.67, 1.74], [1.04, 2.53, 8.6], [4.44, 5.63, 7.16], [5.96, 9.62, 4.68], [10.12, 10.91, 5.49], [0.49, 9.05, 5.86], [0.36, 8.96, 10.09], [0.73, 10.77, 0.73], [3.12, 0.62, 0.9], [0.33, 8.3, 1.56], [1.98, 8.78, 7.95], [9.06, 5.43, 3.65], [9.26, 1.46, 3.81], [10.34, 2.01, 1.38], [4.44, 9.07, 2.13], [3.12, 2.02, 7.53], [6.87, 4.65, 0.44], [10.02, 6.71, 10.03], [7.75, 3.13, 7.29], [7.71, 6.86, 10.66], [8.22, 7.26, 7.97], [0.22, 6.14, 3.01], [4.0, 5.84, 4.76], [1.31, 4.14, 1.57], [10.09, 1.58, 7.51], [8.31, 2.46, 0.05], [3.41, 3.83, 5.92], [9.64, 3.06, 5.67], [6.68, 8.23, 2.44], [10.81, 10.23, 7.98], [1.2, 0.69, 6.74], [9.92, 3.04, 9.58], [6.63, 9.13, 9.48], [5.84, 7.19, 8.47], [5.03, 3.37, 7.86], [8.13, 5.32, 5.88], [7.52, 0.1, 10.63], [1.11, 2.07, 11.04], [6.25, 6.86, 5.98], [8.25, 10.11, 3.71], [5.12, 5.13, 9.63], [10.82, 10.69, 2.99], [3.46, 6.99, 8.82], [3.47, 3.36, 2.51], [2.21, 9.83, 2.29], [1.92, 4.37, 4.0], [2.5, 4.6, 8.29], [2.89, 5.67, 10.76], [1.22, 6.69, 9.19], [9.05, 8.91, 9.88], [0.82, 4.42, 10.19], [1.54, 1.64, 2.57], [9.59, 9.75, 1.08], [4.92, 10.31, 11.02], [6.67, 3.07, 9.56], [6.82, 1.08, 3.62], [8.14, 3.15, 2.4], [9.96, 6.9, 5.7], [5.15, 1.92, 5.85], [8.4, 10.33, 8.17], [10.66, 3.51, 3.32], [4.18, 8.01, 6.58], [9.96, 8.44, 3.76], [10.59, 7.85, 7.84], [10.14, 0.52, 10.09]], "P": [[8.21, 1.49, 8.87], [5.09, 7.59, 3.92], [0.37, 1.58, 4.68], [7.39, 9.04, 0.53], [10.96, 4.97, 5.11], [4.6, 4.8, 0.98], [6.71, 5.15, 7.79], [0.88, 6.32, 0.55], [1.19, 8.29, 3.77], [5.44, 2.91, 3.75]], "Zr": [[2.89, 6.66, 2.41], [2.22, 0.06, 9.42], [1.83, 6.48, 6.18], [4.14, 0.48, 3.4], [9.66, 4.8, 0.89], [7.58, 0.65, 6.09], [5.85, 2.1, 1.15], [6.3, 5.37, 3.05], [3.7, 10.65, 6.41], [5.55, 0.69, 8.71], [10.43, 4.95, 7.79], [5.12, 7.39, 0.13], [3.47, 2.96, 10.27]]}}, "density": {"method": "The volume that VASP's r²SCAN gave after the learned potential's quench.", "known_error": "Against 31 measured amorphous metals it was 3% high on average, and its root-mean-square error in a change was 9%.", "g_per_cm3": 7.28}}